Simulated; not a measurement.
{"formula": "NiSe", "space_group": "R-3m", "property": "Bader charges", "method": {"name": "r²SCAN+rVV10, with Bader's analysis of the density", "program": "our DFT code", "known_error": "In our tests on over 100 crystals, our DFT code's and VASP's mean charges of an element differed by 0.01 e in the median, and by about 0.3 e at most, in perchlorates, where our DFT code's match a calculation with all the electrons."}, "notes": ["A Bader charge is not an oxidation state: in a salt it's usually smaller, and in an alloy it also counts how the atoms share the space.", "Our own script averages the atoms' charges, and gives any maximum of the density on a bond between two like atoms of a non-metal or metalloid to those atoms.", "Electrons between the atoms, as in an electride, count as an atom's unless the density has a maximum there."], "values": {"mean_charges_e": {"Ni": 0.34, "Se": -0.34}, "mean_basin_volumes_Å3": {"Ni": 12.1, "Se": 23.4}}, "structure": {"cell": {"a": 3.672, "c": 18.203}, "sites": [["Ni", "6c", 0, 0, 0.1269], ["Se", "6c", 0, 0, 0.2555]], "relaxed_in": "r²SCAN+rVV10", "starting_structure": "a calculated one from the Alexandria database"}, "ground_state": {"method": "r²SCAN+rVV10", "program": "our DFT code", "energy_above_hull_meV_per_atom": 65, "magnetic_order": "none"}, "notes_on_the_results": {"notes": ["The remaining notes are on the crystal's structure and ground state.", "The crystal lies 65 meV per atom above another structure of this formula, a measured one (COD 1538817) in space group P6_3/mmc."]}, "run_times": {"this_property": ["Our DFT code, r²SCAN+rVV10 single point with Bader charges (4 atoms, 2,916 k-points): 23 s on 4 vCPUs (AMD EPYC)."]}}